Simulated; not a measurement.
{"formula": "Fe2HCl6", "space_group": "P-1", "property": "orbital make-up of the electronic states", "method": {"name": "r²SCAN+U+rVV10 (U = 2.5 eV on Fe), with Löwdin's projections of the states", "program": "our DFT code", "known_error": "In our tests on eleven compounds of Cr to Ni, VASP's U, which acts on other orbitals than our DFT code's, gave the d states 1 to 9 points more of the valence edge, in one made the lowest empty state another band's, and moved the d states' centre up by up to 0.4 eV and the anion's p down by up to 0.6 in the five where those were compared, while another choice of orbitals often changes a share by 10 to 60% of itself."}, "notes": ["Our DFT code projects the states on free atoms' orbitals, made orthogonal by Löwdin's method, and our own script averages over energy, so counts and shares are approximate.", "A shell's centre is the mean energy of the middle 80% of its filled states, over all its element's atoms, and its marks are the means around their 10% and 90% points. Its count includes its share of the bonds, so a formally empty shell has one too.", "Energies are from the valence-band top, and states are counted down to −12 eV, or −17 for Cl 3p. A shell may have gaps between its marks, so its centre is a mean and needn't be a level. Weight in a distant band can pull a mark far out, and the centre too.", "The U lowers the filled states of the shell that it acts on and raises the empty ones, so these figures depend on its size.", "The shares of the highest filled and the lowest empty state are means over any states that are degenerate with them. Those within 0.3 eV can differ, since a flatter band nearby can outweigh that state.", "The rest of the states lies in shells that aren't named, such as most elements' outer s, or in no orbital, as between the atoms. Most metals' empty p shells aren't projected on, so their neighbours' counts and shares take in part of that weight.", "The remaining notes are on the crystal's structure and ground state.", "In our tests on five chlorides and bromides, the gap in r²SCAN with a U was up to 1.5 eV too narrow.", "r²SCAN+U+rVV10 can choose the wrong magnetic order, or give one to a crystal that really has none.", "With a U, an order of the d orbitals can distort a crystal far more than it really does."], "caution": "The crystal's structure or ground state is in some doubt; see the notes after the results.", "structure": {"cell": {"a": 6.413, "b": 8.129, "c": 8.473, "alpha": 84.47, "beta": 83.67, "gamma": 84.53}, "sites": [["Fe", "2i", 0.1843, 0.1403, 0.2835], ["Fe", "2i", 0.304, 0.7164, 0.9], ["H", "2i", 0.2491, 0.7677, 0.2932], ["Cl", "2i", 0.1271, 0.9505, 0.7991], ["Cl", "2i", 0.1337, 0.6285, 0.1264], ["Cl", "2i", 0.1369, 0.286, 0.4875], ["Cl", "2i", 0.3579, 0.8672, 0.3608], ["Cl", "2i", 0.3611, 0.5449, 0.7209], ["Cl", "2i", 0.3833, 0.2057, 0.0399]], "relaxed_in": "r²SCAN+U+rVV10 (U = 2.5 eV on Fe)", "starting_structure": "a calculated one from the Alexandria database"}, "values": {"filled_shells": {"Fe 3d": {"electrons_per_atom": 6.0, "centre_eV": -4.65, "lower_mark_eV": -6.9, "upper_mark_eV": -1.0}, "H 1s": {"electrons_per_atom": 0.4, "centre_eV": -6.41, "lower_mark_eV": -6.7, "upper_mark_eV": -5.4}, "Cl 3p": {"electrons_per_atom": 5.5, "centre_eV": -2.54, "lower_mark_eV": -5.0, "upper_mark_eV": -0.9}}, "shares_within_0.3_eV_of_the_valence_band_top_percent": {"Fe 3d": 77, "Cl 3p": 21, "the rest": 2}, "shares_within_0.3_eV_of_the_conduction_band_bottom_percent": {"Fe 3d": 80, "Cl 3p": 18, "the rest": 3}, "shares_of_the_highest_filled_state_percent": {"Fe 3d": 71, "Cl 3p": 27, "the rest": 2}, "shares_of_the_lowest_empty_state_percent": {"Fe 3d": 87, "Cl 3p": 10, "the rest": 3}, "other_spins_edge_below_the_valence_band_top_eV": 0.38, "other_spins_edge_above_the_conduction_band_bottom_eV": 1.58, "top_and_bottom_have_opposite_spins": true}, "ground_state": {"method": "r²SCAN+U+rVV10", "program": "our DFT code", "energy_above_hull_meV_per_atom": 108, "magnetic_order": "ferrimagnetic", "kind_of_order_is_decided_in_this_method": false}, "notes_on_the_results": {"notes": ["The remaining notes are on the crystal's structure and ground state.", "The crystal's relaxation moved far from the starting structure.", "The crystal's relaxation began in space group C2/c with 18 atoms in the primitive cell, and didn't keep that symmetry.", "The magnetic order is undecided, since the lowest states are too close to rank with confidence.", "The electrons with a U may settle in several states, and this is the lowest that a search found in this cell."]}, "run_times": {"this_property": ["Our DFT code, r²SCAN+U+rVV10 single point with density of states (18 atoms, 36 k-points, 441-point k-mesh for the density of states, spin-polarised): 2.5 min on 16 vCPUs (Intel Xeon)."]}}